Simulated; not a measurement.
{"formula": "BaBr2F8", "space_group": "I-4", "property": "spin–orbit splittings at the band edges", "method": {"name": "r²SCAN with spin–orbit coupling", "program": "dft", "known_error": "In our tests on 11 semiconductors with no atom heavier than tellurium, r²SCAN's split-off energies were typically 5% under the measured ones (in Carrier and Wei, arXiv:cond-mat/0403409), while its gaps are usually too narrow, and its spin splittings have had only one test against measurement (Sakano et al., arXiv:1205.3005)."}, "notes": ["The bands, and so the gap, were made self-consistent with spin–orbit coupling, with no atom moved.", "Coordinates of k are in the reciprocal axes of the conventional cell.", "The remaining notes are on the crystal's structure and ground state.", "The gap of a halide in r²SCAN is typically 25 to 35% too narrow, by our tests."], "values": {"r²SCAN_gap_without_the_coupling_eV": 3.9, "r²SCAN_gap_with_the_coupling_eV": 3.86, "valence_top_at": "near k = (0.5, 0, 0)", "conduction_bottom_at": "near k = (0.04, 0, 0.71)", "valence_spin_splitting_meV": 8, "conduction_spin_splitting_meV": 3}, "structure": {"cell": {"a": 9.672, "c": 8.022}, "sites": [["Ba", "2a", 0, 0, 0], ["Ba", "2c", 0, 0.5, 0.25], ["Br", "8g", 0.1576, 0.2233, 0.6348], ["F", "8g", 0.0161, 0.8207, 0.7309], ["F", "8g", 0.0592, 0.775, 0.2519], ["F", "8g", 0.0848, 0.382, 0.5318], ["F", "8g", 0.1601, 0.2456, 0.0435]], "relaxed_in": "r²SCAN", "starting_structure": "a calculated one from the Materials Project"}, "ground_state": {"method": "r²SCAN", "program": "dft", "energy_above_hull_meV_per_atom": 0, "magnetic_order": "none"}, "notes_on_the_results": {"notes": ["Without the coupling, neither edge is a threefold level that lies clear of the other bands, so no split-off energy is given.", "Spins at the valence edge: the band's two branches lie 7.8 meV apart. The edge is a valley away from the k-points at which time reversal makes them meet, so it has no linear coefficient.", "Spins at the conduction edge: the band's two branches lie 3.0 meV apart. The edge is a valley away from the k-points at which time reversal makes them meet, so it has no linear coefficient. Of such points the band comes nearest to the edge at the zone-boundary point k = (1, 0, 0), 31 meV higher, near which its branches part by 2αk, with α of 0.16 eV Å across [0 0 1] and next to nothing along it."]}, "run_times": {"this_property": ["r²SCAN+SOC single point with band energies (22 atoms, 3×3×3 k-mesh, with a search for the band edges over many further k-points): 48 s on 16 vCPUs (AMD EPYC)."]}}